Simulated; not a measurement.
{"formula": "SmFe3(BO3)4", "space_group": "R32", "property": "Bader charges", "method": {"name": "r²SCAN+U (U = 2.5 eV on Fe), with Bader's analysis of the density", "program": "our DFT code", "known_error": "In our tests on ten compounds of lanthanides with 4f in the core, our DFT code's charge on the lanthanide was 0.03 to 0.08 e higher than VASP's, and no other element's differed by more."}, "notes": ["A Bader charge is not an oxidation state: in a salt it's usually smaller, and in an alloy it also counts how the atoms share the space.", "Our own script averages the atoms' charges, and gives any maximum of the density on a bond between two like atoms of a non-metal or metalloid to those atoms.", "The remaining notes are on the crystal's structure and ground state.", "Sm is calculated as trivalent, with its 4f electrons held in the core, so their moment and levels are left out. Its PAW file is pslibrary's, regenerated with an added f projector that was set by agreement with VASP.", "Sm's empty 4f level may really lie below the conduction band, and narrow the gap.", "In our tests on oxides, the gap in r²SCAN with a U missed measured ones by 0.5 eV on average, and was about as often too wide as too narrow.", "r²SCAN+U can choose the wrong magnetic order, or give one to a crystal that really has none."], "caution": "The crystal's structure or ground state is in some doubt; see the notes after the results.", "structure": {"cell": {"a": 9.59, "c": 7.614}, "sites": [["Sm", "3a", 0, 0, 0], ["Fe", "9d", 0.4509, 0, 0], ["B", "3b", 0, 0, 0.5], ["B", "9e", 0.5517, 0, 0.5], ["O", "9e", 0.1437, 0, 0.5], ["O", "9e", 0.4083, 0, 0.5], ["O", "18f", 0.0241, 0.8119, 0.1835]], "relaxed_in": "r²SCAN+U (U = 2.5 eV on Fe)", "starting_structure": "a measured one from the Crystallography Open Database"}, "values": {"mean_charges_e": {"Sm": 2.3, "Fe": 2.02, "B": 2.42, "O": -1.5}, "mean_basin_volumes_Å3": {"Sm": 15.4, "Fe": 7.6, "B": 1.5, "O": 13.2}}, "ground_state": {"method": "r²SCAN+U", "program": "our DFT code", "energy_above_hull_meV_per_atom": 16, "magnetic_order_without_4f_moments": "antiferromagnetic"}, "notes_on_the_results": {"notes": ["The remaining notes are on the crystal's structure and ground state.", "Learned potentials relaxed some other structures of this formula and put them higher, and DFT didn't calculate them, so one may still be lower."]}, "run_times": {"this_property": ["Our DFT code, r²SCAN+U single point with Bader charges (40 atoms, 108 k-points, spin-polarised): 48 s on 16 vCPUs (AMD EPYC)."]}}